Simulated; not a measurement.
{"series": "Gases in amorphous ZrSiO₄", "what_changes": "the gas", "about": "These values are gathered from the members' own records, and the series may have further members that aren't given here. A pair of members is compared in the methods that have both. The methods disagree on it if two put it in opposite orders, each by more than any stated margin, and it's otherwise too close to tell if one is within that margin. Signs are counted likewise. A percentage is null where the mean size is within the margin. Agreement between methods doesn't show that they're right.", "quantities": [{"quantity": "the energy of solution at the lowest site, above the free gas, in eV", "methods_and_checks": ["Plane-wave PAW DFT in VASP 6.6.1, at Γ, as medians over up to five periodic amorphous cells of about 100 to 150 atoms, each with one whole, neutral molecule or atom of the gas. The cells were quenched by a learned potential, or built by bond switching with an assumed chemistry, and then relaxed by DFT. A learned potential proposed the sites and paths, with N₂ standing in for O₂ and NO, and r²SCAN+rVV10 converged those that decide. The other methods are single points at its structures, and r²SCAN alone lacks long-range dispersion. There is no zero-point or thermal term. Only the whole gas is followed. One that reacts with a film may be held more tightly, or pass through in another form, which these values leave out. r²SCAN+rVV10's medians, with zero-point energy, were compared with measurements by marks that were set beforehand. For He, Ne, H₂, O₂, Ar and N₂ in plain, melt-quenched amorphous SiO₂ they're 0.07 eV from silica glass's heats of solution on average, and five bind too strongly. That passes the mark of 0.1 eV, but is 64% of their mean size, so it shows little more than that they're small. SiO₂ of ordinary density that was built by bond switching does the same. No other member was checked."], "members": [{"member": "He", "note": "In 5 of 5 cells, r²SCAN+rVV10 gives 0.00, -0.04, 0.03, -0.04 and 0.02.", "r²SCAN+rVV10": 0.0, "rev-vdW-DF2": 0.02, "PBE0-D3(BJ)": 0.0, "r²SCAN": 0.06}, {"member": "Ne", "note": "In 5 of 5 cells, r²SCAN+rVV10 gives -0.09, -0.16, -0.03, -0.16 and -0.03.", "r²SCAN+rVV10": -0.09, "rev-vdW-DF2": 0.05, "PBE0-D3(BJ)": 0.04, "r²SCAN": 0.04}, {"member": "Ar", "note": "In 5 of 5 cells, r²SCAN+rVV10 gives 0.25, -0.12, 0.46, -0.12 and 0.33.", "r²SCAN+rVV10": 0.25, "rev-vdW-DF2": 0.4, "PBE0-D3(BJ)": 0.32, "r²SCAN": 0.55}, {"member": "Kr", "note": "In 5 of 5 cells, r²SCAN+rVV10 gives 0.55, -0.02, 0.84, -0.05 and 0.51.", "r²SCAN+rVV10": 0.51, "rev-vdW-DF2": 0.6, "PBE0-D3(BJ)": 0.53, "r²SCAN": 0.87}, {"member": "H₂", "note": "In 5 of 5 cells, r²SCAN+rVV10 gives -0.09, -0.13, -0.06, -0.13 and -0.09.", "r²SCAN+rVV10": -0.09, "rev-vdW-DF2": -0.04, "PBE0-D3(BJ)": -0.15, "r²SCAN": 0.02}, {"member": "H₂O", "note": "In 5 of 5 cells, r²SCAN+rVV10 gives -1.15, -1.40, -1.33, -1.12 and -1.29. Doubts: the gas sometimes reacted with the film in DFT.", "r²SCAN+rVV10": -1.29, "rev-vdW-DF2": -1.06, "PBE0-D3(BJ)": -1.24, "r²SCAN": -1.06}, {"member": "N₂", "note": "In 5 of 5 cells, r²SCAN+rVV10 gives 0.18, -0.19, 0.26, -0.25 and 0.22.", "r²SCAN+rVV10": 0.18, "rev-vdW-DF2": 0.3, "PBE0-D3(BJ)": 0.2, "r²SCAN": 0.5}, {"member": "O₂", "note": "In 5 of 5 cells, r²SCAN+rVV10 gives 0.02, -0.30, 0.14, -0.21 and 0.05.", "r²SCAN+rVV10": 0.02, "rev-vdW-DF2": 0.18, "PBE0-D3(BJ)": 0.18, "r²SCAN": 0.32}], "agreement": {"margin": 0.05, "all methods but r²SCAN": {"on_each_member's_sign": {"agree": 4, "disagree": 0, "too_close_to_tell": 4}, "on_each_pair's_order": {"agree": 24, "disagree": 0, "too_close_to_tell": 4}}, "all methods": {"on_each_member's_sign": {"agree": 4, "disagree": 0, "too_close_to_tell": 4}, "on_each_pair's_order": {"agree": 22, "disagree": 0, "too_close_to_tell": 6}}, "rev-vdW-DF2 against r²SCAN+rVV10": {"on_each_member's_sign": {"agree": 4, "disagree": 0, "too_close_to_tell": 4}, "on_each_pair's_order": {"agree": 25, "disagree": 0, "too_close_to_tell": 3}, "mean_difference": 0.12, "mean_absolute_difference_as_percent_of_the_mean_size": 39.5, "mean_absolute_difference_in_changes_between_members_as_percent_of_their_mean_size": 14.7}, "PBE0-D3(BJ) against r²SCAN+rVV10": {"on_each_member's_sign": {"agree": 5, "disagree": 0, "too_close_to_tell": 3}, "on_each_pair's_order": {"agree": 24, "disagree": 0, "too_close_to_tell": 4}, "mean_difference": 0.0488, "mean_absolute_difference_as_percent_of_the_mean_size": 21.0, "mean_absolute_difference_in_changes_between_members_as_percent_of_their_mean_size": 15.7}, "r²SCAN against r²SCAN+rVV10": {"on_each_member's_sign": {"agree": 4, "disagree": 0, "too_close_to_tell": 4}, "on_each_pair's_order": {"agree": 23, "disagree": 0, "too_close_to_tell": 5}, "mean_difference": 0.226, "mean_absolute_difference_as_percent_of_the_mean_size": 74.5, "mean_absolute_difference_in_changes_between_members_as_percent_of_their_mean_size": 24.7}}}, {"quantity": "the barrier to permeation, which is the highest energy on the lowest endless path minus the free gas's, in eV", "methods_and_checks": ["Plane-wave PAW DFT in VASP 6.6.1, at Γ, as medians over up to five periodic amorphous cells of about 100 to 150 atoms, each with one whole, neutral molecule or atom of the gas. The cells were quenched by a learned potential, or built by bond switching with an assumed chemistry, and then relaxed by DFT. A learned potential proposed the sites and paths, with N₂ standing in for O₂ and NO, and r²SCAN+rVV10 converged those that decide. The other methods are single points at its structures, and r²SCAN alone lacks long-range dispersion. There is no zero-point or thermal term. Only the whole gas is followed. One that reacts with a film may be held more tightly, or pass through in another form, which these values leave out. r²SCAN+rVV10's medians, with zero-point energy, were compared with measurements by marks that were set beforehand. Plain, melt-quenched amorphous SiO₂ passes, against silica glass. For He, Ne, H₂, O₂, Ar and N₂ the barriers to diffusion are off by 0.11 eV (14%) on average, and the permeabilities, at 200 to 1,000 °C, by a factor of 5. With Kr too, the permeabilities' activation energies are off by 0.16 eV (19%). Ar's barriers are too high, and O₂'s and N₂'s too low. SiO₂ of ordinary density that was built by bond switching is too open: its permeabilities are about 30 times too high, and their activation energies just miss their mark of 25%. A looser set of four barriers to diffusion, whose real films may differ from these cells, is off by 44%, and misses its mark of 35%. He's in amorphous ZrSiO₄ is within 1%, and water's is too low by under 10% in SiO₂ and by about a quarter in porous SiCOH, but H₂'s in hydrogenated carbon is six times too high. Against membranes that probably have pores or defects, with no mark, the activation energies of He and H₂ in SiC:H are six to eight times too high, and in the most methylated SiCOH, He's is about 20% too high and CO₂'s a third of the measured one. So a deposited film may pass a gas far more easily than these cells do. No other member was checked."], "members": [{"member": "He", "note": "In 5 of 5 cells, r²SCAN+rVV10 gives 0.69, 0.90, 1.01, 0.64 and 0.47.", "r²SCAN+rVV10": 0.69, "rev-vdW-DF2": 0.77, "PBE0-D3(BJ)": 0.68, "r²SCAN": 0.74}, {"member": "Ne", "note": "In 5 of 5 cells, r²SCAN+rVV10 gives 1.19, 1.21, 1.58, 0.72 and 0.77.", "r²SCAN+rVV10": 1.19, "rev-vdW-DF2": 1.4, "PBE0-D3(BJ)": 1.25, "r²SCAN": 1.31}, {"member": "Ar", "note": "In 5 of 5 cells, r²SCAN+rVV10 gives 2.58, 2.96, 3.90, 2.14 and 1.66.", "r²SCAN+rVV10": 2.58, "rev-vdW-DF2": 2.7, "PBE0-D3(BJ)": 2.47, "r²SCAN": 2.86}, {"member": "Kr", "note": "In 5 of 5 cells, r²SCAN+rVV10 gives 3.21, 3.68, 4.28, 3.05 and 2.15. Doubts: a relaxation failed.", "r²SCAN+rVV10": 3.21, "rev-vdW-DF2": 3.26, "PBE0-D3(BJ)": 3.17, "r²SCAN": 3.57}, {"member": "H₂", "note": "In 5 of 5 cells, r²SCAN+rVV10 gives 0.83, 0.93, 1.35, 0.93 and 0.67.", "r²SCAN+rVV10": 0.93, "rev-vdW-DF2": 0.96, "PBE0-D3(BJ)": 0.83, "r²SCAN": 1.03}, {"member": "H₂O", "note": "In 5 of 5 cells, r²SCAN+rVV10 gives 0.29, 0.83, 0.47, 0.49 and -0.23. Doubts: the gas sometimes reacted with the film in DFT; a cell's value may be too low; a lower path may have been missed.", "r²SCAN+rVV10": 0.47, "rev-vdW-DF2": 0.58, "PBE0-D3(BJ)": 0.66, "r²SCAN": 0.74}, {"member": "N₂", "note": "In 5 of 5 cells, r²SCAN+rVV10 gives 2.15, 2.57, 2.73, 1.93 and 1.29. Doubts: a relaxation failed; a cell's highest top wasn't reached.", "r²SCAN+rVV10": 2.15, "rev-vdW-DF2": 2.32, "PBE0-D3(BJ)": 2.36, "r²SCAN": 2.49}, {"member": "O₂", "note": "In 5 of 5 cells, r²SCAN+rVV10 gives 1.60, 1.99, 2.05, 1.98 and 0.99. Doubts: a lower path may have been missed.", "r²SCAN+rVV10": 1.98, "rev-vdW-DF2": 2.09, "PBE0-D3(BJ)": 2.24, "r²SCAN": 2.31}], "agreement": {"margin": 0.05, "all methods but r²SCAN": {"on_each_member's_sign": {"agree": 8, "disagree": 0}, "on_each_pair's_order": {"agree": 27, "disagree": 0, "too_close_to_tell": 1}}, "all methods": {"on_each_member's_sign": {"agree": 8, "disagree": 0}, "on_each_pair's_order": {"agree": 27, "disagree": 0, "too_close_to_tell": 1}}, "rev-vdW-DF2 against r²SCAN+rVV10": {"on_each_member's_sign": {"agree": 8, "disagree": 0}, "on_each_pair's_order": {"agree": 28, "disagree": 0}, "mean_difference": 0.11, "mean_absolute_difference_as_percent_of_the_mean_size": 6.7, "mean_absolute_difference_in_changes_between_members_as_percent_of_their_mean_size": 6.0}, "PBE0-D3(BJ) against r²SCAN+rVV10": {"on_each_member's_sign": {"agree": 8, "disagree": 0}, "on_each_pair's_order": {"agree": 27, "disagree": 0, "too_close_to_tell": 1}, "mean_difference": 0.0575, "mean_absolute_difference_as_percent_of_the_mean_size": 7.4, "mean_absolute_difference_in_changes_between_members_as_percent_of_their_mean_size": 14.8}, "r²SCAN against r²SCAN+rVV10": {"on_each_member's_sign": {"agree": 8, "disagree": 0}, "on_each_pair's_order": {"agree": 27, "disagree": 0, "too_close_to_tell": 1}, "mean_difference": 0.231, "mean_absolute_difference_as_percent_of_the_mean_size": 14.0, "mean_absolute_difference_in_changes_between_members_as_percent_of_their_mean_size": 12.1}}}, {"quantity": "the barrier to diffusion, which is the highest energy on the lowest endless path minus the lowest site's, in eV", "methods_and_checks": ["Plane-wave PAW DFT in VASP 6.6.1, at Γ, as medians over up to five periodic amorphous cells of about 100 to 150 atoms, each with one whole, neutral molecule or atom of the gas. The cells were quenched by a learned potential, or built by bond switching with an assumed chemistry, and then relaxed by DFT. A learned potential proposed the sites and paths, with N₂ standing in for O₂ and NO, and r²SCAN+rVV10 converged those that decide. The other methods are single points at its structures, and r²SCAN alone lacks long-range dispersion. There is no zero-point or thermal term. Only the whole gas is followed. One that reacts with a film may be held more tightly, or pass through in another form, which these values leave out. r²SCAN+rVV10's medians, with zero-point energy, were compared with measurements by marks that were set beforehand. Plain, melt-quenched amorphous SiO₂ passes, against silica glass. For He, Ne, H₂, O₂, Ar and N₂ the barriers to diffusion are off by 0.11 eV (14%) on average, and the permeabilities, at 200 to 1,000 °C, by a factor of 5. With Kr too, the permeabilities' activation energies are off by 0.16 eV (19%). Ar's barriers are too high, and O₂'s and N₂'s too low. SiO₂ of ordinary density that was built by bond switching is too open: its permeabilities are about 30 times too high, and their activation energies just miss their mark of 25%. A looser set of four barriers to diffusion, whose real films may differ from these cells, is off by 44%, and misses its mark of 35%. He's in amorphous ZrSiO₄ is within 1%, and water's is too low by under 10% in SiO₂ and by about a quarter in porous SiCOH, but H₂'s in hydrogenated carbon is six times too high. Against membranes that probably have pores or defects, with no mark, the activation energies of He and H₂ in SiC:H are six to eight times too high, and in the most methylated SiCOH, He's is about 20% too high and CO₂'s a third of the measured one. So a deposited film may pass a gas far more easily than these cells do. No other member was checked."], "members": [{"member": "He", "note": "In 5 of 5 cells, r²SCAN+rVV10 gives 0.69, 0.94, 0.98, 0.68 and 0.45.", "r²SCAN+rVV10": 0.69, "rev-vdW-DF2": 0.75, "PBE0-D3(BJ)": 0.72, "r²SCAN": 0.7}, {"member": "Ne", "note": "In 5 of 5 cells, r²SCAN+rVV10 gives 1.28, 1.37, 1.61, 0.89 and 0.80.", "r²SCAN+rVV10": 1.28, "rev-vdW-DF2": 1.35, "PBE0-D3(BJ)": 1.2, "r²SCAN": 1.27}, {"member": "Ar", "note": "In 5 of 5 cells, r²SCAN+rVV10 gives 2.33, 3.08, 3.44, 2.25 and 1.32.", "r²SCAN+rVV10": 2.33, "rev-vdW-DF2": 2.3, "PBE0-D3(BJ)": 2.34, "r²SCAN": 2.31}, {"member": "Kr", "note": "In 5 of 5 cells, r²SCAN+rVV10 gives 2.65, 3.70, 3.45, 3.11 and 1.64. Doubts: a relaxation failed.", "r²SCAN+rVV10": 3.11, "rev-vdW-DF2": 2.98, "PBE0-D3(BJ)": 3.04, "r²SCAN": 3.11}, {"member": "H₂", "note": "In 5 of 5 cells, r²SCAN+rVV10 gives 0.92, 1.07, 1.41, 1.07 and 0.76.", "r²SCAN+rVV10": 1.07, "rev-vdW-DF2": 1.09, "PBE0-D3(BJ)": 0.99, "r²SCAN": 1.06}, {"member": "H₂O", "note": "In 5 of 5 cells, r²SCAN+rVV10 gives 1.44, 2.23, 1.80, 1.61 and 1.06. Doubts: the gas sometimes reacted with the film in DFT; a cell's value may be too low; a lower path may have been missed.", "r²SCAN+rVV10": 1.61, "rev-vdW-DF2": 1.62, "PBE0-D3(BJ)": 1.67, "r²SCAN": 1.64}, {"member": "N₂", "note": "In 5 of 5 cells, r²SCAN+rVV10 gives 1.97, 2.76, 2.47, 2.18 and 1.07. Doubts: a relaxation failed; a cell's highest top wasn't reached.", "r²SCAN+rVV10": 2.18, "rev-vdW-DF2": 2.18, "PBE0-D3(BJ)": 2.2, "r²SCAN": 2.2}, {"member": "O₂", "note": "In 5 of 5 cells, r²SCAN+rVV10 gives 1.57, 2.29, 1.91, 2.19 and 0.94. Doubts: a lower path may have been missed.", "r²SCAN+rVV10": 1.91, "rev-vdW-DF2": 1.81, "PBE0-D3(BJ)": 2.17, "r²SCAN": 1.93}], "agreement": {"margin": 0.05, "all methods but r²SCAN": {"on_each_member's_sign": {"agree": 8, "disagree": 0}, "on_each_pair's_order": {"agree": 27, "disagree": 0, "too_close_to_tell": 1}}, "all methods": {"on_each_member's_sign": {"agree": 8, "disagree": 0}, "on_each_pair's_order": {"agree": 27, "disagree": 0, "too_close_to_tell": 1}}, "rev-vdW-DF2 against r²SCAN+rVV10": {"on_each_member's_sign": {"agree": 8, "disagree": 0}, "on_each_pair's_order": {"agree": 28, "disagree": 0}, "mean_difference": -0.0125, "mean_absolute_difference_as_percent_of_the_mean_size": 3.0, "mean_absolute_difference_in_changes_between_members_as_percent_of_their_mean_size": 9.0}, "PBE0-D3(BJ) against r²SCAN+rVV10": {"on_each_member's_sign": {"agree": 8, "disagree": 0}, "on_each_pair's_order": {"agree": 27, "disagree": 0, "too_close_to_tell": 1}, "mean_difference": 0.0187, "mean_absolute_difference_as_percent_of_the_mean_size": 4.3, "mean_absolute_difference_in_changes_between_members_as_percent_of_their_mean_size": 12.9}, "r²SCAN against r²SCAN+rVV10": {"on_each_member's_sign": {"agree": 8, "disagree": 0}, "on_each_pair's_order": {"agree": 28, "disagree": 0}, "mean_difference": 0.005, "mean_absolute_difference_as_percent_of_the_mean_size": 0.8, "mean_absolute_difference_in_changes_between_members_as_percent_of_their_mean_size": 2.3}}}]}